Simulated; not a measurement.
{"formula": "Na3MnRh2S6", "space_group": "C2/m", "property": "relaxed structure and formation energy", "method": {"name": "r²SCAN", "program": "dft", "known_error": "On compounds other than oxides and halides in our tests, it missed measured formation enthalpies by 0.06 eV per atom and volumes by 1.6% on average. Its competing phases and elements may have used any of our builds. Put on one zero, their energies agreed within 0.13 meV per atom in nine of ten, but about one magnetic run in fifty ended in another state."}, "notes": ["A learned potential took the relaxation's first steps, and DFT finished it. No distortion of lower symmetry was looked for, except any that an order of spins or orbitals brings, so the crystal may be unstable against one.", "The hull is built from a list of measured and predicted phases of these elements, in the same method. Most of those were relaxed by a learned potential and then loosely by DFT, which in a few left the potential's cell as it was.", "In our tests the cohesive energies of 22 transition metals missed by 0.4 eV per atom on average, and a compound carries its elements' errors in proportion.", "A label such as Na1 counts that element's sites, in the structure's order.", "Our list of phases has no other structure of this formula, so none was compared.", "Its gap is called direct or indirect in the zone of the magnetic cell, which is twice as large as the crystal's primitive cell and folds its bands.", "r²SCAN can choose the wrong magnetic order, or give one to a crystal that really has none."], "caution": "Some of these results are doubtful; see the notes after them.", "structure": {"cell": {"a": 6.285, "b": 10.718, "c": 6.735, "beta": 108.7}, "sites": [["Na", "2a", 0, 0, 0], ["Na", "4g", 0, 0.3347, 0], ["Mn", "2d", 0, 0.5, 0.5], ["Rh", "4h", 0, 0.1666, 0.5], ["S", "4i", 0.2177, 0, 0.7056], ["S", "8j", 0.236, 0.3326, 0.6916]], "relaxed_in": "r²SCAN", "before_relaxation": {"source": "a calculated one from the Alexandria database", "space_group": "C2/m", "cell": {"a": 6.28, "b": 10.868, "c": 6.73, "beta": 108.19}, "sites": [["Na", "2a", 0, 0, 0], ["Na", "4g", 0, 0.3337, 0], ["Mn", "2d", 0, 0.5, 0.5], ["Rh", "4h", 0, 0.1666, 0.5], ["S", "4i", 0.2246, 0, 0.6949], ["S", "8j", 0.2344, 0.3305, 0.6936]]}}, "values": {"formation_energy_eV_per_atom": -0.982, "energy_above_hull_meV_per_atom": 27, "cohesive_energy_eV_per_atom": 3.9, "band_gap_eV": 0.26, "gap_is_direct": false, "least_direct_gap_eV": 0.35, "density_g_per_cm3": 4.03, "volume_Å3_per_atom": 17.91, "magnetic_order": "antiferromagnetic", "kind_of_order_is_decided_in_this_method": true, "net_moment_μB_per_formula_unit": 0.0, "dimensions_of_bonding": 3, "is_polar": false, "nearest_neighbours_Å": {"Rh–S": 2.4, "Mn–S": 2.42, "Na–S": 2.75}, "neighbours": {"Na1": "6 S (2 at 2.75 and 4 at 2.84 Å) [NaS₆ octahedron, angles 77 to 103°]", "Na2": "6 S (2 at 2.82, 2 at 2.84 and 2 at 2.91 Å) [NaS₆ octahedron, angles 78 to 102°]", "Mn": "6 S (4 at 2.42 and 2 at 2.58 Å) [MnS₆ octahedron, angles 83 to 97°]", "Rh": "6 S (2 at 2.40 and 4 at 2.41 Å) [RhS₆ octahedron, angles 83 to 97°]", "S1": "2 Rh at 2.40 Å, 1 Mn at 2.58 Å and 3 Na (1 at 2.75 and 2 at 2.82 Å)", "S2": "2 Rh at 2.41 Å, 1 Mn at 2.42 Å and 3 Na (2 at 2.84 and 1 at 2.91 Å)"}, "shortest_distances_of_other_pairs_Å": {"Na–Na": 3.54, "Rh–Rh": 3.57, "Mn–Rh": 3.57, "Na–Mn": 3.8, "Na–Rh": 3.8}, "lowest_mixture_of_other_formulas": [{"formula": "NaRhS2", "space_group": "P-3m1", "share_of_atoms": 0.667, "formation_energy_eV_per_atom": -0.941, "structure_is_from": "Alexandria"}, {"formula": "NaMnS2", "space_group": "Pmn2_1", "share_of_atoms": 0.333, "formation_energy_eV_per_atom": -1.146, "structure_is_by_analogy": true}], "energy_above_that_mixture_meV_per_atom": 27}, "notes_on_the_results": {"notes": ["Through its 6 S, each Na shares edges with 6 Na, 2 Mn and 4 Rh, and corners with 2 Mn and 4 Rh. Through its 6 S, Mn shares edges with 6 Na and 6 Rh, and corners with 6 Na. Through its 6 S, Rh shares edges with 6 Na, 3 Mn and 3 Rh, and corners with 6 Na.", "The formation energy is relative to bcc Na, antiferromagnetic δ-Mn (lower in r²SCAN than its usual form), fcc Rh and orthorhombic S₈.", "Calculated moments can open a gap as narrow as this crystal's in one that is really a metal, as r²SCAN's do in TaSe₂, though a real gap may also be wider."]}, "run_times": {"relaxation_and_ground_state": ["The learned potential PET-OMat, first guess at the structure, which DFT may not use (12 atoms): 8 s on 4 vCPUs (AMD EPYC).", "r²SCAN single point (12 atoms, 45 k-points, spin-polarised): 25 s on 4 vCPUs (Intel Xeon).", "r²SCAN single point, 12 runs (spin-polarised): from 7 s (12 atoms, 180 k-points, light settings) to 49 s (12 atoms, 8×8×8 k-mesh) on 16 vCPUs, summing to 4.5 min.", "r²SCAN relaxation (12 atoms, 192 k-points, spin-polarised, 10 steps): 56 s on 16 vCPUs (Intel Xeon).", "r²SCAN single point with band energies, 2 runs (24 atoms, 256 k-points, spin-polarised): 51 s (bands at 57 k-points) and 66 s (bands at 109 k-points) on 16 vCPUs (Intel Xeon).", "Together these used 2.0 vCPU-hours."]}}